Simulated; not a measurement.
{"formula": "YCuPH", "space_group": "P4/nmm", "property": "orbital make-up of the electronic states", "method": {"name": "r²SCAN, with Löwdin's projections of the states", "program": "our DFT code", "known_error": "In our tests on 61 crystals, our DFT code and VASP agreed within 0.05 eV on a centre and 1 point on a share nine times in ten, but another choice of orbitals often changes a share by 10 to 60% of itself, and typically moves a centre by 0.1 eV, or by 0.3 for an early metal's d and 0.7 for a metal's p."}, "notes": ["Our DFT code projects the states on free atoms' orbitals, made orthogonal by Löwdin's method, and our own script averages over energy, so counts and shares are approximate.", "A shell's centre is the mean energy of the middle 80% of its filled states, over all its element's atoms, and its marks are the means around their 10% and 90% points. Its count includes its share of the bonds, so a formally empty shell has one too.", "Energies are from the Fermi level, and states are counted down to −12 eV, or −17 for Y 4d and P 3p. A shell may have gaps between its marks, so its centre is a mean and needn't be a level. Weight in a distant band can pull a mark far out, and the centre too.", "Densities of states are of both spins, and are converged to about 5%, except beside narrow peaks and in dips. Those at the Fermi level are averaged over about 0.1 eV, so beside a steep edge they take in its tail.", "The rest of the states lies in shells that aren't named, such as most elements' outer s, or in no orbital, as between the atoms. Most metals' empty p shells aren't projected on, so their neighbours' counts and shares take in part of that weight.", "The d shell of Y is wide enough to take in part of the neighbours' states, so its weight in the filled states and at the Fermi level can be too high."], "caution": "The crystal's structure or ground state is in some doubt; see the notes after the results.", "values": {"filled_shells": {"Y 4d": {"electrons_per_atom": 2.1, "centre_eV": -4.04, "lower_mark_eV": null, "upper_mark_eV": -1.2}, "Cu 3d": {"electrons_per_atom": 9.7, "centre_eV": -3.74, "lower_mark_eV": -5.1, "upper_mark_eV": -2.1}, "P 3p": {"electrons_per_atom": 4.1, "centre_eV": -3.96, "lower_mark_eV": -6.5, "upper_mark_eV": -1.2}, "H 1s": {"electrons_per_atom": 1.2, "centre_eV": -5.17, "lower_mark_eV": -6.9, "upper_mark_eV": -3.6}}, "states_at_the_fermi_level_per_eV_per_atom": 0.031, "mean_states_per_eV_per_atom_in_ranges_from_the_fermi_level": {"−1.5 to 0 eV": 0.25, "−0.3 to 0 eV": 0.046, "0 to 0.3 eV": 0.027, "0 to 1.5 eV": 0.21}, "shares_at_the_fermi_level_percent": {"P 3p": 50, "Y 4d": 25, "Cu 3d": 21, "the rest": 4}, "states_at_the_fermi_level_per_eV_per_atom_of_its_element": {"Y 4d": 0.031, "Cu 3d": 0.026, "P 3p": 0.062, "H 1s": 0.0}}, "structure": {"origin_choice": 2, "cell": {"a": 3.752, "c": 7.852}, "sites": [["Y", "2c", 0.25, 0.25, 0.3271], ["Cu", "2a", 0.75, 0.25, 0], ["P", "2c", 0.25, 0.25, 0.8111], ["H", "2b", 0.75, 0.25, 0.5]], "relaxed_in": "r²SCAN", "starting_structure": "a calculated one from the Alexandria database"}, "ground_state": {"method": "r²SCAN", "program": "our DFT code", "energy_above_hull_meV_per_atom": 0, "magnetic_order": "none"}, "notes_on_the_results": {"notes": ["Part of Y 4d lies far down, among the s bands, which pull its lower mark down to −8.6 eV, so that isn't given as a value.", "Within 1.5 eV of the Fermi level the density of states, per eV and atom and averaged over about 0.1 eV, is highest (0.53) at −1.35 eV. Within 1.5 eV of the Fermi level it is lowest (0.020) at +0.10 eV.", "The remaining notes are on the crystal's structure and ground state.", "The ground state's bands, in r²SCAN, touch or overlap only slightly, and that functional can close a real gap."]}, "run_times": {"this_property": ["Our DFT code, r²SCAN single point with density of states (8 atoms, 500 k-points, 2,916-point k-mesh for the density of states): 14 s on 16 vCPUs (Intel Xeon)."]}}